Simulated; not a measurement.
{"formula": "Ca2SnO4", "space_group": "Imma", "property": "point defect", "of": {"defect": "O vacancy", "site": ["O", "8h", 0, 0.0373, 0.2486]}, "method": {"name": "DD-RSH-CAM supercell at one k-point, with the atoms held where r²SCAN left them after a search in PBEsol, and corrected for its size", "program": "VASP 6.6.1, with our DFT code for the band gap and the permittivities, and pydefect 0.10.1 for the correction", "known_error": "Seven anion vacancies' levels were 0.2 eV from measured ones on average."}, "notes": ["VASP then ran DD-RSH-CAM on three of the defect's structures and on the perfect cell, with the atoms held. Those are the states that were stable in r²SCAN or might become so, and the hybrid hasn't tested any other charge. The valence-band top is the perfect cell's highest level, moved by r²SCAN's step from its k-point to the true top, and the gap of 5.5 eV is DD-RSH-CAM's by our DFT code. These values leave out spin–orbit coupling, which hardly changes the ground state's gap. DD-RSH-CAM's share of exact exchange falls from 100% at short range to 29% at long range, which is the inverse of the crystal's electronic permittivity, and is half way between at 0.3 Å.", "Only the nearest neighbours are listed, so longer bonds may be left out.", "In our tests on nine oxides of Zn, Cd or main-group metals, DD-RSH-CAM's gap was always wider than the measured one, by 0.7 eV on average. So this gap may be too wide, and levels may lie nearer one edge or both than is given.", "The remaining notes are on the crystal's structure and ground state.", "The gap in r²SCAN is typically 20 to 30% too narrow, by our tests."], "caution": "Some of these results are doubtful; see the notes after them.", "values": {"host_band_gap_eV": 5.48, "stable_charges": [2, 1, 0], "further_charges_may_be_stable": true, "transition_levels": [{"charges": "+2/+1", "above_valence_band_eV": 3.79, "below_conduction_band_eV": 1.68}, {"charges": "+1/0", "above_valence_band_eV": 4.06, "below_conduction_band_eV": 1.42}]}, "structure": {"cell": {"a": 6.474, "b": 6.645, "c": 9.523}, "sites": [["Ca", "4a", 0, 0, 0], ["Ca", "4e", 0, 0.25, 0.6114], ["Sn", "4c", 0.25, 0.25, 0.25], ["O", "8h", 0, 0.0373, 0.2486], ["O", "8i", 0.24, 0.25, 0.0364]], "relaxed_in": "r²SCAN", "starting_structure": "a guess, made by putting other elements into another crystal's structure, and relaxing or resizing it with learned potentials"}, "ground_state": {"method": "r²SCAN", "program": "our DFT code", "energy_above_hull_meV_per_atom": 77, "magnetic_order": "none"}, "notes_on_the_results": {"notes": ["Charges from +2 to 0 were calculated, in a supercell of 70 atoms whose images lie 9.5 Å apart. There, at one mean-value k-point, away from Γ, VASP relaxed eight defect structures with PBEsol, and then, with r²SCAN, the best at each charge that the defect held. A relaxation stops, often at its first step in the second functional, once it is predicted to gain under 4 meV more in the first or 8 meV in the second, and that gain is counted. One that runs out of steps may have up to 50 meV left. The size correction (after Kumagai and Oba) uses a static permittivity of 8.2 to 10.6 by axis. Of two sites it is on the one that is lowest at a charge of +2, by 0.12 eV in PBEsol. Its other charges were started only there, and on another site its levels may differ.", "As the Fermi level rises through the gap, the defect's charge goes from +2 to +1, then 0. (+2/+1) lies 3.79 eV above the valence-band top and 1.68 eV below the conduction-band bottom. (+1/0) lies 4.06 eV above the valence-band top and 1.42 eV below the conduction-band bottom. No negative state was found to be stable in the gap.", "Counting from the valence-band top, the study from r²SCAN's energies, in HSE06's gap of 3.7 eV, has (+2/+1) at 2.28 eV; (+1/0) at 2.57 eV. That puts (+2/+1) 1.45 eV and (+1/0) 1.16 eV below HSE06's conduction-band bottom.", "At a charge of +2, one Ca atom nearby moves 1.1 Å away from the site, and then has 3 O at 2.17 to 2.24 Å. At a charge of +1, with one unpaired electron and 63% of the atoms' spin on one Sn and three O, one Ca atom nearby moves 1.1 Å away from the site, and then has 3 O at 2.17 to 2.24 Å. At a charge of 0, one Ca atom nearby moves 1.1 Å away from the site, and then has 3 O at 2.17 to 2.24 Å.", "At a charge of +1, DD-RSH-CAM leaves a force of 0.8 eV/Å, net of any in the perfect cell, on an atom, so that state might gain up to some tenths of an eV by relaxing.", "No run was made at a negative charge, since the search stops where PBEsol shows no level of the defect's own for more electrons, so such a state isn't ruled out.", "The remaining notes are on the crystal's structure and ground state.", "The crystal lies 77 meV per atom above another structure of this formula, a measured one (COD 1529022) in space group Pbam."]}, "run_times": {"this_property": ["Our DFT code, r²SCAN DFPT permittivity and Born charges with their ground state (14 atoms, 48 k-points, further k-points of its own for the field's response): 9 s on 16 vCPUs (AMD EPYC).", "Our DFT code, RPA@r²SCAN dielectric matrix at one q-point with its ground state (14 atoms, 4 k-points, 854 empty bands, 150 eV screening cutoff): 29 s on 16 vCPUs (Intel Xeon).", "Our DFT code, DD-RSH-CAM single point (14 atoms, 48 k-points): 54 s on 16 vCPUs (Intel Xeon).", "Our DFT code, DD-RSH-CAM's screened stand-in single point with band energies (14 atoms, 48 k-points, bands at 2 k-points): 83 s on 16 vCPUs (Intel Xeon).", "Our DFT code, r²SCAN single point (14 atoms, 48 k-points): 10 s on 4 vCPUs (AMD EPYC).", "Our DFT code, HSE06 single point with band energies (14 atoms, 48 k-points, bands at 2 k-points): 51 s on 16 vCPUs (AMD EPYC).", "Our DFT code, r²SCAN single point with band energies (14 atoms, 5×5×5 k-mesh, bands at 4 k-points): 15 s on 4 vCPUs (AMD EPYC).", "Our DFT code, r²SCAN DFPT Γ-point phonons, permittivity and Born charges with their ground state (14 atoms, 48 k-points, further k-points of its own for the field's response): 21 s on 16 vCPUs (AMD EPYC).", "pydefect, finite-size charge corrections, 9 runs: 2 to 3 s each on 4 vCPUs (AMD EPYC), summing to 20 s.", "Its runs, timed or not, include those on the perfect crystal, and the semilocal search for the defect's structures."]}}